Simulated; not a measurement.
{"formula": "NaSr2IrO6", "space_group": "P2_1/c", "property": "refractive index and optical absorption", "method": {"name": "r²SCAN by independent particles, moved to HSE06's gap, without excitons, local fields, phonons or spin–orbit coupling", "program": "The DFT code (and the DFT code for the ground state's spin–orbit coupling)", "known_error": "We have no test on magnets, and in our tests on 54 other crystals with direct gaps over 1.2 eV, it missed the refractive index measured below the gap by 3% on average."}, "notes": ["Spin–orbit coupling, which is left out, may change the gap and this spectrum.", "The onsets share the error of HSE06's gap. In our one test on a magnet of a 4d or 5d metal HSE06's gap was about 2 eV wider than the measured one, and in 44 magnetic insulators of 3d metals it missed by 0.7 eV on average.", "The remaining notes are on the crystal's structure and ground state.", "The magnetic orders were compared without spin–orbit coupling, which is strong on Ir, and can change which is lowest.", "r²SCAN can choose the wrong magnetic order, or give one to a crystal that really has none."], "caution": "Some of these results are doubtful; see the notes after them.", "structure": {"cell": {"a": 5.693, "b": 5.858, "c": 9.844, "beta": 125.16}, "sites": [["Na", "2a", 0, 0, 0], ["Sr", "4e", 0.2361, 0.0534, 0.7479], ["Ir", "2d", 0.5, 0, 0.5], ["O", "4e", 0.1883, 0.184, 0.4596], ["O", "4e", 0.2792, 0.7331, 0.4564], ["O", "4e", 0.3508, 0.0223, 0.2725]], "relaxed_in": "r²SCAN", "starting_structure": "a calculated one from the Alexandria database"}, "values": {"refractive_index_at_long_wavelengths": 3.24, "electronic_permittivity": 10.7, "refractive_index_at_589_nm": 2.04, "refractive_index_at_589_nm_by_polarisation": {"at 61° from c": 1.57, "along b": 1.6, "at 26° from a": 2.95}, "birefringence_at_long_wavelengths": 0.932, "birefringence_at_589_nm": 1.376, "abbe_number": null, "onset_of_direct_absorption_at_1_per_μm_eV": 1.28, "onset_above_band_gap_eV": 0.07, "onset_of_direct_absorption_at_10_per_μm_eV": 1.28, "direct_absorption_at_589_nm_per_μm": 6.5, "efficiency_of_an_ideal_solar_cell_0.5_μm_thick_by_direct_absorption_percent": 30.5}, "ground_state": {"method": "r²SCAN", "program": "The DFT code, and the DFT code for spin–orbit coupling, in r²SCAN's locally collinear form", "energy_above_hull_meV_per_atom": 0, "magnetic_order": "antiferromagnetic"}, "notes_on_the_results": {"notes": ["Every transition is moved up by 1.10 eV, which makes the least direct gap 1.28 eV, as in HSE06. The band gap in HSE06 is 1.21 eV, and without phonons nothing is absorbed between the two.", "The transition across r²SCAN's least direct gap is weak: its Kane energy 2|p|²/m is 0.03 eV, as a mean over polarisations. That is summed over the 2 transitions within about 0.03 eV of the lowest. No transition at that point up to 3.0 eV higher has a mean Kane energy of 1 eV. But absorption is strong just above that gap, so the transition across the least direct gap doesn't describe the edge.", "Up to 8 eV, the mean ε₂, smoothed by 0.1 eV, has 6 peaks, of which the lowest in energy and the most prominent are 34 at 1.4 eV, 3.8 at 1.9 eV, 9.5 at 3.5 eV and 6.2 at 7.9 eV.", "Light of 589 nm lies above the direct gap, so the index there is the real part of a complex one, which we haven't tested and which can change fast with the wavelength. The mean index rises by 0.6793 from 656 to 486 nm, for an Abbe number of 1.6, which doesn't count, since the crystal absorbs at or near those wavelengths.", "The mean indices, the absorption, its onsets and the efficiency are from n and k averaged over the three principal polarisations, whose permittivities are the eigenvalues of the complex tensor. The electronic permittivity is the mean of those eigenvalues in the static limit, and so needn't be the mean index squared. At 589 nm the three polarisations have indices of 1.60, 1.60 and 2.93, and coefficients 4πk/λ of 4.4, 3.1 and 12 per μm. The principal polarisations aren't all linear here, so their indices differ from those of linear ones, which give the birefringence. Where the polarisations differ much, a real film or powder can be far from their mean, depending on its grains' size and orientation.", "Sunlight (AM1.5G) offers 39.6 mA/cm² above the band gap of 1.21 eV, of which a film 500 nm thick on a mirror, with no reflection at its front, absorbs 36.4 by direct transitions. With only the radiative loss of a perfect absorber with that gap, a film's efficiency would be 30.5%. That is as uncertain as the absorption near the edge.", "The shift exceeds the gap that it corrects, so the strength of the absorption near the edge is uncertain. Where that absorption is strong, the index is uncertain too, even at long wavelengths. In a magnet one shift for all transitions is crude, and those within an ion's own shell, which colour many such crystals, are missing. If p, d or f levels of Ir form a band edge, spin–orbit coupling mixes them, which can brighten a weak or forbidden transition, though not one that parity forbids.", "HSE06 can hold up moments and open a false gap in a compound of a 4d or 5d metal that is really a metal, as many ruthenates and molybdates are.", "The remaining notes are on the crystal's structure and ground state.", "Without a U, the gap in r²SCAN of a compound with moments on an open d shell can be several times too narrow.", "The two runs' gaps are 0.16 eV with the coupling and 0.15 eV without it. The gap with the coupling is given as it stands, so its difference from the ground state's own gap includes the change of PAW data. The spins' common axis was held where it started, and another may be lower in energy.", "With spin–orbit coupling, Ir's spin density can point many ways within each atom, and r²SCAN has no unique form for that. The run with it takes the locally collinear form, which follows the spin's direction at each point. The gap and Ir's spin can depend strongly on that choice, and on the code. The projected form, which is the DFT code's default and takes only the spin along one axis, tends to give narrower gaps, and the multicollinear form wider ones. None is known to be the most accurate."]}, "run_times": {"this_property": ["HSE06 single point with band energies (40 atoms, 18 k-points, bands at 10 k-points, spin-polarised): 89 s on 32 vCPUs (AMD EPYC).", "r²SCAN single point with independent-particle optics (40 atoms, 192 k-points, 340 bands, k·p interpolation between the k-points, spin-polarised): 5.7 min on 16 vCPUs (AMD EPYC).", "r²SCAN single point with independent-particle optics (40 atoms, 192 k-points, 1 k-point for the optics, 106 empty bands, spin-polarised): 2.4 min on 16 vCPUs (AMD EPYC).", "Together these used 2.9 vCPU-hours."]}}